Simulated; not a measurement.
{"formula": "MgTa2Ru5B2", "space_group": "P4/mbm", "property": "electric field gradients and quadrupole couplings", "method": {"name": "r²SCAN", "program": "dft", "known_error": "In our tests on 74 crystals, 83 quadrupole couplings of various elements lay typically 10% from the measured ones, and within 25% four times in five, though small ones can be far off."}, "notes": ["The gradients are for atoms at rest. Vzz is the tensor's principal value of largest size. A coupling is the size of eQVzz/h, for the isotope's tabulated quadrupole moment Q (Stone, IAEA, INDC(NDS)-0833, 2021). A site's number counts its element's sites in the structure's order.", "Spin–orbit coupling is left out, which can move the gradients at and beside Ta. In our tests it moved some heavy elements' by next to nothing, and Bi's in Bi₂Se₃ by over half."], "caution": "Some of these results are doubtful; see the notes after them.", "values": {"sites": {"Mg": {"Vzz_1e21_V_per_m2": -0.36, "asymmetry": 0.0, "isotope": "25Mg", "quadrupole_coupling_size_MHz": 1.71, "highest_NQR_line_MHz": 0.513}, "Ta": {"Vzz_1e21_V_per_m2": 3.63, "asymmetry": 0.9, "isotope": "181Ta", "quadrupole_coupling_size_MHz": 278, "highest_NQR_line_MHz": 54.4}, "Ru1": {"Vzz_1e21_V_per_m2": 5.64, "asymmetry": 0.99, "isotope": "101Ru", "quadrupole_coupling_size_MHz": 62.7, "highest_NQR_line_MHz": 16.6}, "Ru2": {"Vzz_1e21_V_per_m2": -1.81, "asymmetry": 0.51, "isotope": "101Ru", "quadrupole_coupling_size_MHz": 20.1, "highest_NQR_line_MHz": 5.77}, "B": {"Vzz_1e21_V_per_m2": 0.29, "asymmetry": 0.21, "Vzz_axis": "at right angles to c", "isotope": "11B", "quadrupole_coupling_size_MHz": 0.282, "highest_NQR_line_MHz": 0.142}}}, "structure": {"cell": {"a": 9.237, "c": 3.033}, "sites": [["Mg", "2a", 0, 0, 0], ["Ta", "4g", 0.1775, 0.6775, 0], ["Ru", "2c", 0, 0.5, 0.5], ["Ru", "8j", 0.0717, 0.2178, 0.5], ["B", "4g", 0.3747, 0.8747, 0]], "relaxed_in": "r²SCAN", "starting_structure": "a calculated one from the Alexandria database"}, "ground_state": {"method": "r²SCAN", "program": "dft", "energy_above_hull_meV_per_atom": 23, "magnetic_order": "none"}, "notes_on_the_results": {"notes": ["By Löwdin's projections, B's p orbital along the axis of Vzz holds 0.89 electrons, and the two across it 0.88 each on average. These counts move charge from anions to cations, so they compare only between sites with like neighbours, and to about 0.03 electron. In our tests an imbalance of under 0.2 electron followed the gradient poorly.", "At Mg, Ta, Ru1 and Ru2, a coarser mesh of k-points may change the gradient by up to a quarter, or by 0.04 × 10²¹ V/m² where it is small.", "Where the asymmetry is near 1, Vzz's sign and axis say little."]}, "run_times": {"this_property": ["r²SCAN single point with electric field gradients, 2 runs (20 atoms): 20 s (700 k-points) and 33 s (352 k-points) on 16 vCPUs.", "r²SCAN single point (20 atoms, 352 k-points): 15 s on 16 vCPUs (AMD EPYC).", "Together these used 18 vCPU-minutes."]}}